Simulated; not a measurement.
{"material": "amorphous Hf₈₄Mg₁₆ oxide", "nominal_atomic_percent": {"Hf": 29.58, "Mg": 5.63, "O": 64.79}, "how_its_cells_were_made": "The learned potential PET-MAD-S 1.6 cooled 6 melts of about 100 atoms (starting temperature 4300 to 4500 K) at 94 to 290 K/ps, with its pressure corrected to DFT's, to 45% of their starting temperature, and then to 300 K in a few ps. VASP, in r²SCAN+rVV10 without spin, then relaxed each glass's atoms and volume at 0 K. Springs kept the hot anions from pairing. So fast a quench leaves more disorder than a real glass has, and the composition may really crystallise or unmix.", "cell": "Number 1 of 6. One cell's values scatter about the glass's.", "atoms_in_the_cell": {"Hf": 30, "Mg": 6, "O": 66}, "structure": {"method": "A learned potential's quench, last relaxed in r²SCAN+rVV10 by our DFT code.", "cubic_cell_side_angstrom": 10.667, "positions_angstrom": {"Hf": [[5.03, 2.34, 3.29], [5.68, 2.78, 10.31], [2.18, 3.37, 5.2], [1.72, 6.08, 7.12], [0.49, 2.95, 7.63], [2.3, 10.3, 2.38], [8.68, 9.78, 0.87], [10.53, 5.32, 9.89], [6.95, 7.67, 9.45], [6.4, 0.1, 8.53], [9.03, 9.48, 6.4], [7.44, 2.06, 6.4], [3.23, 4.76, 9.83], [0.69, 8.64, 9.15], [7.21, 10.55, 3.88], [5.12, 5.11, 7.11], [2.63, 0.84, 9.29], [8.23, 6.7, 1.67], [10.51, 7.68, 3.88], [8.32, 2.43, 1.7], [8.76, 6.27, 7.19], [7.11, 5.14, 4.15], [10.29, 1.2, 4.21], [1.84, 2.62, 1.39], [5.11, 5.78, 1.69], [10.31, 4.5, 2.81], [1.69, 9.48, 6.06], [2.0, 6.83, 1.48], [5.4, 10.47, 1.21], [3.7, 6.97, 4.74]], "Mg": [[3.7, 8.82, 8.1], [10.42, 1.21, 10.17], [4.35, 2.07, 6.78], [6.1, 8.02, 6.4], [4.33, 10.5, 5.28], [8.37, 3.31, 9.04]], "O": [[9.12, 2.79, 7.21], [0.11, 9.62, 7.4], [6.58, 6.66, 2.91], [9.74, 5.53, 1.06], [9.59, 7.51, 5.73], [5.24, 0.14, 3.49], [0.88, 1.21, 8.52], [6.53, 6.36, 7.82], [3.82, 9.42, 1.38], [2.68, 2.94, 7.22], [9.49, 2.97, 3.88], [1.57, 0.82, 0.42], [9.26, 8.36, 2.4], [1.31, 8.56, 2.35], [3.11, 10.66, 7.2], [2.46, 9.51, 9.56], [10.29, 9.83, 10.31], [8.14, 0.14, 7.72], [6.49, 6.45, 0.34], [1.67, 4.73, 0.74], [3.23, 5.23, 5.68], [10.61, 9.7, 4.8], [8.71, 5.3, 8.97], [7.27, 9.08, 5.23], [3.56, 6.05, 8.11], [8.22, 8.15, 7.84], [8.62, 0.62, 5.34], [8.58, 1.06, 0.17], [9.1, 6.08, 3.6], [7.99, 4.98, 5.91], [5.8, 3.41, 6.37], [5.31, 4.35, 3.35], [6.82, 2.01, 4.28], [6.74, 2.15, 8.55], [10.64, 6.69, 8.13], [0.81, 1.89, 5.69], [4.96, 4.08, 8.92], [2.05, 8.06, 7.54], [0.9, 6.13, 3.03], [0.69, 4.56, 6.16], [8.57, 7.85, 10.64], [4.59, 4.05, 0.83], [4.24, 8.54, 5.85], [10.33, 2.91, 1.42], [6.19, 1.74, 1.56], [5.73, 0.63, 6.6], [0.98, 1.08, 2.8], [3.69, 6.77, 2.8], [5.61, 8.83, 8.26], [2.63, 10.1, 4.34], [1.47, 4.73, 8.68], [4.86, 0.8, 9.92], [7.9, 4.32, 2.44], [1.71, 7.5, 5.18], [1.6, 3.62, 3.27], [3.79, 2.14, 4.86], [8.8, 0.53, 2.68], [0.96, 7.1, 10.44], [6.81, 9.67, 10.32], [3.68, 6.42, 0.29], [2.88, 2.73, 10.15], [10.29, 3.27, 9.51], [5.58, 6.3, 5.38], [3.52, 1.57, 2.09], [6.93, 9.52, 2.1], [7.45, 3.44, 0.08]]}}, "density": {"method": "The volume that VASP's r²SCAN+rVV10 gave after the learned potential's quench.", "known_error": "It was 4% from the measured density (root mean square) in 45 oxide glasses and dense films.", "g_per_cm3": 8.97}, "thermal_conductivity": {"method": "Calculated by the harmonic theory of Allen and Feldman, in r²SCAN+rVV10 without spin, by our plane-wave PAW DFT code. That relaxed the cell's atoms again at its volume, to 0.003 eV/Å, and found its force constants by perturbation theory, at 500 eV and Γ. They were interpolated to 4×4×4 wavevectors, with the long-ranged forces of the Born charges. A mode's diffusivity sums its couplings to the others by the heat flux, and we gave that sum's delta function a Gaussian's standard deviation of 1.2 meV, which is four spacings of the lower half of the modes. The modes have Bose–Einstein statistics, and the structure is frozen at every temperature. Anharmonicity, the long free paths of sound waves, any electrons' heat and a film's interfaces are left out.", "known_error": "It usually reads low, and it failed its check on films. For about 55 bulk oxide glasses at room temperature, it gave a median 0.8 of the measured value, and 0.65 to 1.1 for eight in ten. About a quarter of those were measured as diffusivities, which we multiplied by our own heat capacities. For 19 oxide and nitride films the median was 0.8 too, but that range was 0.5 to 1.6, and it predicted the changes between one laboratory's films no better than assuming none. In–Zn and In–Ga–Zn oxides read 0.45 to 0.75, and no oxide of Hf or Zr could be checked. Other temperatures are nearly unchecked, and the cold values can be much lower still, as Si₃N₄'s was at 100 K.", "at_300_k_w_per_m_k": 0.862, "along_x_y_and_z_at_300_k_w_per_m_k": [0.867, 0.829, 0.889], "by_temperature_w_per_m_k": {"100 K": 0.405, "150 K": 0.569, "200 K": 0.698, "250 K": 0.794, "300 K": 0.862, "400 K": 0.947, "500 K": 0.995, "600 K": 1.02}}, "dielectric_response": {"method": "Perturbation theory in r²SCAN+rVV10 by our DFT code, on a shifted 2×2×2 mesh, with the ions' part from the harmonic modes at Γ. One soft mode can dominate that part in a cell.", "known_error": "These weren't themselves checked against measurements. In 356 oxide cells both constants were a median 2% above those of a method in VASP, whose static constant erred by about 25% against measured oxides. That one was 1.6 to 1.8 times too high for five of nine films with much La or Zr, and only 0.4 to 0.6 of the four highest measured constants, those of Nb₂O₅, SrTa₂O₆, LaLuO₃ and a bismuth borate.", "electronic_dielectric_constant": 4.27, "static_dielectric_constant": 18.8, "mean_born_charges_e": {"Hf": 4.94, "Mg": 2.14, "O": -2.44}}, "notes_on_the_results": {"remarks": ["1 of the 6 melts showed Bragg peaks at first, and ended amorphous only when cooled again, faster."]}, "run_times": ["r²SCAN+rVV10 relaxation, perturbation theory with a field and Allen–Feldman sums in our DFT code (102 atoms): 912 s on 16 vCPUs (AMD EPYC)."]}